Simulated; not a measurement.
{"formula": "Eu3N2Cl", "space_group": "P6_3/mmc", "property": "band gap", "method": {"name": "HSE06, without phonons or spin–orbit coupling", "program": "our DFT code", "known_error": "In our tests on three rock-salt chalcogenides of divalent europium, HSE06's gap was 1 to 1.5 eV narrower than the measured one, and we have no test on its other compounds."}, "notes": ["The least direct gap is taken within one spin.", "With divalent europium this gap depends on the code: VASP's is usually about 0.3 eV narrower than our DFT code's.", "HSE06's band edges were sought on its k-mesh, at points where the ground state's bands lie at or near their edges, and where its own levels pointed to a narrower gap. So a place that symmetry doesn't fix is usually taken from those bands, and is only rough.", "HSE06 with spin–orbit coupling isn't set up here for magnets.", "Coordinates of k are in the reciprocal axes of the conventional cell.", "The remaining notes are on the crystal's structure and ground state.", "r²SCAN can make the volume of a compound of divalent Eu 5% too small.", "r²SCAN can choose the wrong magnetic order in a metal."], "caution": "Some of these results are doubtful; see the notes after them.", "values": {"band_gap_eV": 0.34, "gap_type": "indirect", "valence_top_at": "A", "conduction_bottom_at": "near k = (0.29, 0.25, 0.17)", "least_direct_gap_eV": 0.41, "least_direct_gap_at": "near k = (0.23, 0.21, 0.08)", "band_gap_with_spin_orbit_eV": null}, "structure": {"cell": {"a": 3.666, "c": 20.005}, "sites": [["Eu", "2a", 0, 0, 0], ["Eu", "4f", "1/3", "2/3", 0.1396], ["N", "4f", "1/3", "2/3", 0.5789], ["Cl", "2b", 0, 0, 0.25]], "relaxed_in": "r²SCAN", "starting_structure": "a guess, made by putting other elements into another crystal's structure, and relaxing or resizing it with learned potentials"}, "ground_state": {"method": "r²SCAN", "program": "our DFT code", "energy_above_hull_meV_per_atom": 0, "band_gap_eV": 0.0, "magnetic_order": "ferromagnetic", "kind_of_order_is_decided_in_this_method": false}, "notes_on_the_results": {"notes": ["Both edges belong to the majority spin.", "HSE06's state is the lower of two that were found with the d or f orbitals filled differently, by 56 meV per atom.", "The remaining notes are on the crystal's structure and ground state.", "The magnetic order is undecided, since the lowest states are too close to rank with confidence.", "r²SCAN puts europium's filled 4f states too high, which often closes a gap, and then makes its magnetic order unreliable. In that functional the crystal's electrons nearly fill whole bands, so the real one may well be a semiconductor."]}, "run_times": {"this_property": ["Our DFT code, HSE06 single point with band energies (12 atoms, 128 k-points, bands at 6 k-points, spin-polarised): 26 min on 16 vCPUs (Intel Xeon).", "Our DFT code, HSE06 single point with band energies, 3 runs (12 atoms, 128 k-points, spin-polarised): from 26 min (bands at 6 k-points) to 45 min (bands at 20 k-points) on 32 vCPUs, summing to 1.9 h.", "Our DFT code, PBEsol+U single point, 6 runs (12 atoms, 16 k-points, spin-polarised): 14 to 31 s each on 4 vCPUs (Intel Xeon), summing to 2.5 min.", "Our DFT code, PBEsol+U search for the lowest filling of the orbitals (12 atoms, 16 k-points, spin-polarised, light settings): 5.5 min on 4 vCPUs (Intel Xeon).", "Our DFT code, HSE06 single point with band energies, with its SCF unconverged, 3 runs (12 atoms, 128 k-points, spin-polarised): from 83 s (bands at 6 k-points) to 3.8 min (bands at 21 k-points) on 32 vCPUs, summing to 8.3 min.", "Together these used 73 vCPU-hours."]}}